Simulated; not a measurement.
{"formula": "Tm2Te5", "space_group": "Cmcm", "property": "band gap", "method": {"name": "HSE06, without phonons or spin–orbit coupling", "program": "our DFT code", "known_error": "In our tests HSE06 closed several narrow gaps, of up to 0.3 eV, and an optical one of 0.75 eV. A zero can also be false where the real crystal has a lower symmetry."}, "notes": ["The calculation keeps the crystal's symmetry, so it could miss a gap that needs orbitals or charges to order, or atoms to pair.", "The remaining notes are on the crystal's structure and ground state.", "Tm is calculated as trivalent, with its 4f electrons held in the core, so their moment and levels are left out. Its PAW file is pslibrary's, regenerated with an added f projector that was set by agreement with VASP.", "The ground state's values with spin–orbit coupling are our DFT code's without it, plus the changes that VASP finds in r²SCAN, since our DFT code can't add it with our PAW files that hold 4f electrons in the core."], "structure": {"cell": {"a": 4.338, "b": 42.94, "c": 4.315}, "sites": [["Tm", "4c", 0, 0.0994, 0.25], ["Tm", "4c", 0, 0.3072, 0.25], ["Te", "4c", 0, 0.1733, 0.25], ["Te", "4c", 0, 0.3787, 0.25], ["Te", "4c", 0, 0.5434, 0.25], ["Te", "4c", 0, 0.7502, 0.25], ["Te", "4c", 0, 0.9567, 0.25]], "relaxed_in": "r²SCAN+rVV10", "starting_structure": "a calculated one from the Materials Project"}, "values": {"band_gap_eV": 0.0}, "ground_state": {"method": "r²SCAN+rVV10", "program": "our DFT code", "energy_above_hull_meV_per_atom": 28, "band_gap_eV": 0.0, "band_gap_with_spin_orbit_eV": 0.0, "magnetic_order_without_4f_moments": "none"}, "run_times": {"this_property": ["Our DFT code, HSE06 single point with band energies (14 atoms, 49 k-points, bands at 11 k-points): 7.0 min on 32 vCPUs (AMD EPYC)."]}}